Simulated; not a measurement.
{"formula": "TiP2S6", "space_group": "Fdd2", "property": "spin–orbit splittings at the band edges", "method": {"name": "r²SCAN with spin–orbit coupling", "program": "dft", "known_error": "In our tests on 11 semiconductors with no atom heavier than tellurium, r²SCAN's split-off energies were typically 5% under the measured ones (in Carrier and Wei, arXiv:cond-mat/0403409), while its gaps are usually too narrow, and its spin splittings have had only one test against measurement (Sakano et al., arXiv:1205.3005)."}, "notes": ["The bands, and so the gap, were made self-consistent with spin–orbit coupling, with no atom moved.", "Coordinates of k are in the reciprocal axes of the conventional cell.", "The remaining notes are on the crystal's structure and ground state.", "The gap in r²SCAN+rVV10 is typically 20 to 30% too narrow, by our tests."], "caution": "The crystal's structure or ground state is in some doubt; see the notes after the results.", "structure": {"cell": {"a": 7.629, "b": 11.147, "c": 21.025}, "sites": [["Ti", "8a", 0, 0, 0], ["P", "16b", 0.112, 0.0626, 0.1625], ["S", "16b", 0.013, 0.23, 0.1722], ["S", "16b", 0.0182, 0.2178, 0.9879], ["S", "16b", 0.0182, 0.2713, 0.329]], "relaxed_in": "r²SCAN+rVV10", "starting_structure": "a calculated one from the Materials Project"}, "values": {"r²SCAN_gap_without_the_coupling_eV": 1.59, "r²SCAN_gap_with_the_coupling_eV": 1.58, "valence_top_at": "near k = (0.46, 0.31, 0)", "conduction_bottom_at": "Γ", "valence_spin_splitting_meV": 5, "conduction_spin_splitting_meV": 0, "conduction_spin_splitting_coefficient_α_eV_Å": "under 0.05"}, "ground_state": {"method": "r²SCAN+rVV10", "program": "dft", "energy_above_hull_meV_per_atom": 0, "magnetic_order": "none"}, "notes_on_the_results": {"notes": ["Without the coupling, neither edge is a threefold level that lies clear of the other bands, so no split-off energy is given.", "Spins at the valence edge: the band's two branches lie 5.0 meV apart. The edge lies 0.186 Å⁻¹ from the zone-boundary point k = (0.5, 0.5, 0.5), where time reversal makes them meet, and 38 meV higher than the band there. That is more than the splitting, so the edge has been moved by something else, and no linear coefficient describes it.", "Spins at the conduction edge: the band's two branches lie within 1 meV of each other. Near Γ they have no splitting that is linear in k, or one with a coefficient under 0.05 eV Å. The fit gives about 0.010, which is too small to be resolved here.", "The remaining notes are on the crystal's structure and ground state.", "The crystal's relaxation began in space group P1 with 18 atoms in the primitive cell, and ended within 0.03 Å of the higher symmetry of space group Fdd2.", "Learned potentials relaxed some other structures of this formula and put them higher, and DFT didn't calculate them, so one may still be lower."]}, "run_times": {"this_property": ["r²SCAN single point (18 atoms, 24 k-points): 17 s on 4 vCPUs (AMD EPYC).", "r²SCAN single point (18 atoms, 100 k-points): 14 s on 16 vCPUs (AMD EPYC).", "r²SCAN single point with band energies, 3 runs (18 atoms, 24 k-points): from 11 s (bands at 30 k-points) to 25 s (bands at 105 k-points) on 16 vCPUs (AMD EPYC), summing to 52 s.", "r²SCAN+SOC single point with band energies (18 atoms, 24 k-points, with a search for the band edges over many further k-points): 89 s on 16 vCPUs (AMD EPYC).", "Together these used 42 vCPU-minutes."]}}